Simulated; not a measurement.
{"formula": "Cs5Cu3I2Cl6", "space_group": "Cmcm", "property": "orbital make-up of the electronic states", "method": {"name": "r²SCAN+rVV10, with Löwdin's projections of the states", "program": "our DFT code", "known_error": "In our tests on 61 crystals, our DFT code and VASP agreed within 0.05 eV on a centre and 1 point on a share nine times in ten, but another choice of orbitals often changes a share by 10 to 60% of itself, and typically moves a centre by 0.1 eV, or by 0.3 for an early metal's d and 0.7 for a metal's p."}, "notes": ["Our DFT code projects the states on free atoms' orbitals, made orthogonal by Löwdin's method, and our own script averages over energy, so counts and shares are approximate.", "A shell's centre is the mean energy of the middle 80% of its filled states, over all its element's atoms, and its marks are the means around their 10% and 90% points. Its count includes its share of the bonds, so a formally empty shell has one too.", "Energies are from the valence-band top, and states are counted down to −12 eV, or −17 for Cs 5p, I 5p and Cl 3p. A shell may have gaps between its marks, so its centre is a mean and needn't be a level. Weight in a distant band can pull a mark far out, and the centre too.", "The shares of the highest filled and the lowest empty state are means over any states that are degenerate with them. Those within 0.3 eV can differ, since a flatter band nearby can outweigh that state.", "The empty d shell of Cs isn't projected on, so the other atoms' shares take in part of that weight.", "These states are calculated without spin–orbit coupling, which would split Cs 5p and I 5p.", "The remaining notes are on the crystal's structure and ground state.", "r²SCAN+rVV10 puts Cu's and Ag's filled d levels too high, so such a compound's gap is typically 1 to 2 eV too narrow, and can close."], "caution": "Some of these results are doubtful; see the notes after them.", "structure": {"cell": {"a": 16.651, "b": 9.073, "c": 13.749}, "sites": [["Cs", "4c", 0, 0.1883, 0.25], ["Cs", "8e", 0.3491, 0, 0], ["Cs", "8g", 0.2, 0.8475, 0.25], ["Cu", "4c", 0, 0.6438, 0.25], ["Cu", "8e", 0.1028, 0, 0], ["I", "8f", 0, 0.1834, 0.5913], ["Cl", "8g", 0.114, 0.5075, 0.25], ["Cl", "16h", 0.1742, 0.1475, 0.1013]], "relaxed_in": "r²SCAN+rVV10", "starting_structure": "a measured one from the Crystallography Open Database"}, "values": {"filled_shells": {"Cs 5p": {"electrons_per_atom": 6.0, "centre_eV": -8.41, "lower_mark_eV": -8.6, "upper_mark_eV": -8.1}, "Cu 3d": {"electrons_per_atom": 9.9, "centre_eV": -0.93, "lower_mark_eV": -3.1, "upper_mark_eV": -0.3}, "I 5p": {"electrons_per_atom": 5.5, "centre_eV": -3.19, "lower_mark_eV": -4.7, "upper_mark_eV": -0.9}, "Cl 3p": {"electrons_per_atom": 5.7, "centre_eV": -3.47, "lower_mark_eV": -4.5, "upper_mark_eV": -2.0}}, "shares_within_0.3_eV_of_the_valence_band_top_percent": {"Cu 3d": 70, "I 5p": 17, "Cl 3p": 11, "the rest": 2}, "shares_within_0.3_eV_of_the_conduction_band_bottom_percent": {"Cl 3p": 6, "I 5p": 1, "Cu 3d": 1, "the rest": 91}, "shares_of_the_highest_filled_state_percent": {"Cu 3d": 66, "I 5p": 22, "Cl 3p": 11, "the rest": 2}, "shares_of_the_lowest_empty_state_percent": {"Cl 3p": 5, "Cu 3d": 1, "the rest": 94}}, "ground_state": {"method": "r²SCAN+rVV10", "program": "our DFT code", "energy_above_hull_meV_per_atom": 0, "magnetic_order": "none"}, "notes_on_the_results": {"notes": ["The highest energy at which Cs 5p holds most of the states is −8.15 eV, and the next band begins 2.70 eV above that.", "The rest of the states lies in shells that aren't named, such as most elements' outer s, or in no orbital, as between the atoms. At the conduction-band bottom it is so large that the named shells are a poor description. Most metals' empty p shells aren't projected on, so their neighbours' counts and shares take in part of that weight."]}, "run_times": {"this_property": ["Our DFT code, r²SCAN+rVV10 single point with density of states (32 atoms, 48 k-points, 196-point k-mesh for the density of states): 2.5 min on 16 vCPUs (AMD EPYC)."]}}